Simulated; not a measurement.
{"formula": "NaI", "space_group": "Fm-3m", "property": "relaxed structure and ground state", "method": {"name": "r²SCAN+D4", "program": "dft", "in_general": "The crystal is relaxed with density functional theory in a plane-wave PAW code, using r²SCAN+D4, with spin. That is r²SCAN, a meta-GGA functional, with the D4 correction for dispersion forces. DFT starts from a learned potential's guess (PET-MAD or PET-OMat) where that lies near the starting structure, and from the starting structure too where the guess goes far. A few collinear magnetic orders are tried wherever a moment survives, and the relaxation keeps the starting symmetry unless such an order lowers it. All this is at 0 K, for perfectly ordered crystals, without zero-point energy, spin–orbit coupling or a Hubbard U. D4 adds an attraction between pairs of atoms, whose strength goes by their elements, their numbers of neighbours and their estimated charges, and a term for triples. For many elements the pairs' strength can change abruptly with the number of neighbours, which put steps of up to 40 meV per atom in the energies of their measured crystals as we scaled the cells. Such steps turned up with Be, Na, Mg, K, Ca, Cr, Mn, Fe, Co, Ni, Rb, Sr, Tc, Ru, Pd, In, Sn, Cs, Ba, Eu, Re, Os, Tl and Pb, though seldom with some of them. Smaller ones, of up to about 7 meV per atom, also turned up with some of the other elements, most often Mo and W.", "caveats": ["Spin–orbit coupling, which is left out, may narrow this gap. In our tests on 207 iodides, pooled over methods from PBE and r²SCAN to hybrids and G₀W₀, it took 0.2 eV off the gap in the median, and up to 0.5."]}, "notes": ["The dispersion term of r²SCAN+D4 can change abruptly with an atom's number of neighbours. As we scaled measured crystals' cells, this put steps of up to 18 meV per atom in the energies of some with Na. We didn't check this crystal or its elements' references for such a step. One could make its cell and energy wrong."], "values": {"volume_Å3_per_atom": 33.23, "density_g_per_cm3": 3.75, "formation_energy_eV_per_atom": -1.481, "band_gap_eV": 4.49, "least_direct_gap_eV": 4.49, "magnetic_order": "none"}, "structure": {"cell": {"a": 6.43}, "sites": [["Na", "4a", 0, 0, 0], ["I", "4b", 0.5, 0.5, 0.5]], "relaxed_in": "r²SCAN+D4", "starting_structure": "a measured one from the Crystallography Open Database", "before_relaxation": {"space_group": "Fm-3m", "cell": {"a": 6.473}, "sites": [["Na", "4a", 0, 0, 0], ["I", "4b", 0.5, 0.5, 0.5]]}}, "measured": ["Measured at an unlisted temperature: a = 6.473 Å (Wyckoff, Crystal Structures, volume 1, 1963; COD 9008681). The relaxed volume is 2.0% smaller."], "notes_on_the_results": {"notes": ["Relaxed NaI: space group Fm-3m, 2 atoms in the primitive cell, 33.23 Å³ per atom, 3.75 g/cm³", "Neighbours: Na has 6 I at 3.21 Å [NaI₆ octahedron]. I has 6 Na at 3.21 Å.", "Formation energy: −1.481 eV per atom, from bcc Na (space group Im-3m) and solid I₂ (space group Cmce).", "Magnetism: no moments survive from a start with parallel spins.", "Band gap (r²SCAN+D4): 4.49 eV, direct, at Γ. Spin–orbit coupling, which is left out, may narrow this gap. In our tests on 207 iodides, pooled over methods from PBE and r²SCAN to hybrids and G₀W₀, it took 0.2 eV off the gap in the median, and up to 0.5."]}, "run_times": {"this_calculation": ["r²SCAN+D4 single point, 2 runs (2 atoms): 2 s (8×8×8 k-mesh) and 3 s (5×5×5 k-mesh, spin-polarised) on 4 vCPUs (Intel Xeon).", "r²SCAN+D4 relaxation (2 atoms, 5×5×5 k-mesh, 4 steps): 4 s on 4 vCPUs (Intel Xeon).", "r²SCAN+D4 single point with band energies, 2 runs (2 atoms, 5×5×5 k-mesh): 1 s (bands at 2 k-points) and 4 s (bands at 47 k-points) on 4 vCPUs (Intel Xeon).", "Together these used 56 vCPU-seconds."]}}